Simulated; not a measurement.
{"material": "amorphous Zr₄₇Hf₂₉Y₁₉Ti₅ oxide", "family": "amorphous high-κ oxides", "design": {"base": "Zr", "second": "Hf", "second_percent": 29, "third": "Y", "third_percent": 19, "fourth": "Ti", "fourth_percent": 5, "nitrogen": 0}, "nominal_atomic_percent": {"Hf": 9.98, "O": 65.58, "Ti": 1.72, "Y": 6.54, "Zr": 16.18}, "method": "One cell of this glass, which learned potentials quenched from the melt and DFT then relaxed. One cell's values scatter about the glass's. Springs kept the hot anions from pairing. So fast a quench leaves more disorder than a real glass has, and the composition may really crystallise or unmix. VASP then calculated the cells in r²SCAN+rVV10 at one k-point, without spin. A cell counts as relaxed if no force is over 0.15 eV/Å. A learned potential proposes how the ions follow a strain or a field, and directions in which it slides are pinned. That can leave one cell's modulus a fifth too high. The moduli are Voigt's averages, an upper bound. Neighbours are counted within 1.32 times the cation's usual distance to its three nearest anions, and their means are over the cations. The mean bond length averages each kind of bond's median. The formation energy is from the elements' crystals and molecules, whose runs had their own cutoff and k-meshes, with no correction. The electrons' responses are plain r²SCAN's. The spectrum is of independent electrons on a finer mesh, with the empty bands raised by HSE06's shift. Tauc's line is fitted where α is 30,000 to 200,000 per cm, and no gap is given where it ends well below the cells' lowest transitions. The index is at 633 nm, from ε∞ in a finite field, with that spectrum's dispersion.", "check_against_measurements": {"summary": "Against measurements on dense films and bulk glasses of oxides and oxynitrides, this method's mean error, and its root-mean-square error in a change, were: density 1% low and 5% (45 cases); Young's modulus 18% low and 21% (29 cases); index 1% high and 3% (34 cases); dielectric constant κ 3% low and 37% (76 cases); Tauc gap 13% low and 23% (31 cases, and 1 with no value). Over amorphous materials of all sorts, they were 1% high and 2% for 50 bond lengths, and 1% high and 13% for 53 coordination numbers. No formation energy or thermal conductivity was compared.", "properties": {"density": {"bar": "met", "least_change_taken_as_resolved": "12%"}, "Young's modulus": {"bar": "missed, with an error in a change of 21% (23% among films), against a bar of 11% and 64% for predicting no change", "least_change_taken_as_resolved": "26%"}, "refractive index": {"bar": "missed, with an error in a change of 4.1% among films, against a bar of 3.5% and 19% for predicting no change", "least_change_taken_as_resolved": "7%"}, "dielectric constant κ": {"bar": "missed, with an error in a change of 37% (45% among films), against a bar of 15% and 90% for predicting no change", "least_change_taken_as_resolved": "57%"}, "Tauc gap": {"bar": "missed, with an error in a change of 23%, against a bar of 9% and 39% for predicting no change", "least_change_taken_as_resolved": "26%"}, "mean bond length": {"bar": "missed, with an error in a change of 2.7% among films, against a bar of 2% and 22% for predicting no change", "least_change_taken_as_resolved": "4%"}, "mean coordination number": {"bar": "missed, with an error in a change of 13% (15% among films), against a bar of 10% and 69% for predicting no change", "least_change_taken_as_resolved": "17%"}}}, "known_limit": "In the comparison with measurements, five of nine films with much La or Zr had a calculated κ of 1.6 to 1.8 times the measured one, though two of LaLuO₃ had a third too little. So a rise in κ that comes from adding either may not be real.", "atoms_in_the_cell": {"Hf": 10, "O": 65, "Ti": 2, "Y": 6, "Zr": 16}, "density_g_per_cm3": 6.608, "youngs_modulus_gpa": 136.098, "mean_coordination": 6.471, "mean_bond_length_angstrom": 2.14, "formation_energy_ev_per_atom": -3.705, "bulk_modulus_gpa": 138.081, "shear_modulus_gpa": 50.946, "failures": [], "structure_from_the_learned_potential": {"cubic_cell_side_angstrom": 10.744, "positions_angstrom": {"Hf": [[6.074, 0.208, 3.462], [7.983, 8.484, 3.707], [1.02, 8.997, 2.163], [5.772, 2.212, 6.749], [6.642, 6.206, 10.533], [2.489, 0.457, 5.418], [1.784, 6.058, 2.07], [8.304, 2.406, 4.288], [8.464, 10.629, 8.34], [3.095, 0.782, 2.426]], "O": [[4.187, 9.194, 9.701], [1.189, 6.35, 6.111], [7.248, 1.646, 2.217], [1.998, 2.18, 1.257], [6.621, 7.007, 3.041], [9.318, 0.313, 6.603], [10.263, 9.991, 0.667], [5.295, 2.521, 0.202], [9.936, 1.505, 3.307], [3.695, 5.629, 3.088], [10.095, 1.999, 0.87], [9.878, 9.349, 3.061], [9.49, 4.124, 3.418], [3.84, 7.796, 5.009], [8.53, 5.762, 0.804], [4.292, 7.438, 7.59], [7.626, 3.507, 9.841], [4.405, 2.735, 2.675], [7.303, 6.028, 8.475], [6.497, 4.07, 6.385], [2.936, 5.83, 0.432], [8.943, 8.561, 5.525], [1.315, 4.624, 3.703], [1.673, 10.328, 3.621], [6.487, 6.989, 6.196], [7.528, 7.998, 10.414], [0.547, 1.152, 5.38], [8.196, 0.079, 4.057], [9.318, 8.758, 8.436], [0.691, 4.484, 1.223], [6.929, 3.789, 3.526], [4.925, 3.486, 8.284], [0.829, 7.196, 3.565], [4.142, 0.236, 4.176], [2.073, 10.387, 1.093], [7.379, 0.454, 10.136], [6.95, 9.361, 7.463], [5.157, 1.012, 8.44], [6.459, 1.61, 4.958], [9.196, 2.942, 5.957], [2.668, 1.847, 9.564], [7.482, 1.838, 7.853], [1.235, 3.658, 6.633], [3.683, 4.86, 6.415], [6.102, 9.134, 4.402], [2.226, 4.462, 9.0], [1.981, 1.194, 7.336], [10.119, 5.952, 9.302], [9.005, 6.701, 3.691], [10.285, 3.555, 8.494], [1.901, 7.167, 8.481], [1.571, 10.077, 9.313], [9.453, 5.854, 6.546], [1.188, 9.394, 5.98], [6.188, 4.811, 1.318], [0.657, 7.403, 0.96], [5.187, 7.426, 0.712], [4.919, 5.779, 9.439], [2.89, 8.023, 2.188], [3.864, 2.175, 5.961], [4.905, 0.001, 1.767], [3.647, 9.901, 6.774], [2.159, 2.114, 3.791], [7.372, 9.652, 2.042], [10.144, 0.928, 8.961]], "Ti": [[5.975, 3.068, 1.914], [6.495, 2.038, 9.602]], "Y": [[8.3, 4.149, 7.654], [5.985, 9.484, 0.241], [9.721, 4.06, 10.593], [3.321, 3.891, 4.45], [9.724, 7.783, 10.401], [3.277, 3.649, 0.044]], "Zr": [[2.392, 7.875, 6.534], [10.586, 5.807, 4.634], [0.561, 2.929, 2.632], [10.268, 10.224, 4.992], [0.869, 0.752, 10.51], [0.745, 5.385, 7.95], [7.832, 5.383, 2.691], [2.906, 3.074, 7.659], [4.519, 7.386, 3.097], [3.303, 10.737, 8.684], [10.657, 1.934, 7.146], [5.293, 5.504, 7.384], [3.549, 7.217, 9.821], [5.399, 8.716, 6.332], [8.286, 7.499, 7.183], [8.969, 0.33, 1.896]]}}, "structure_relaxed_by_dft": {"cubic_cell_side_angstrom": 10.728, "positions_angstrom": {"Hf": [[6.057, 0.199, 3.463], [7.974, 8.459, 3.703], [1.016, 8.981, 2.154], [5.764, 2.204, 6.751], [6.637, 6.205, 10.517], [2.478, 0.465, 5.403], [1.794, 6.044, 2.074], [8.283, 2.386, 4.265], [8.455, 10.615, 8.324], [3.089, 0.775, 2.415]], "O": [[4.174, 9.189, 9.699], [1.18, 6.364, 6.097], [7.23, 1.648, 2.226], [1.989, 2.16, 1.253], [6.618, 6.993, 3.015], [9.291, 0.323, 6.583], [10.253, 9.973, 0.658], [5.291, 2.507, 0.203], [9.927, 1.46, 3.304], [3.698, 5.619, 3.088], [10.074, 2.004, 0.868], [9.846, 9.309, 3.043], [9.464, 4.072, 3.364], [3.84, 7.778, 5.008], [8.525, 5.777, 0.809], [4.29, 7.432, 7.595], [7.62, 3.517, 9.842], [4.369, 2.738, 2.654], [7.284, 6.014, 8.464], [6.474, 4.062, 6.383], [2.943, 5.822, 0.436], [8.924, 8.553, 5.522], [1.313, 4.609, 3.692], [1.66, 10.317, 3.604], [6.484, 6.981, 6.192], [7.519, 8.0, 10.367], [0.542, 1.168, 5.364], [8.173, 0.074, 4.044], [9.318, 8.756, 8.42], [0.728, 4.465, 1.211], [6.89, 3.775, 3.533], [4.905, 3.479, 8.276], [0.812, 7.179, 3.546], [4.131, 0.231, 4.172], [2.079, 10.363, 1.081], [7.417, 0.46, 10.156], [6.939, 9.367, 7.461], [5.175, 0.999, 8.441], [6.453, 1.589, 4.966], [9.172, 2.943, 5.929], [2.662, 1.841, 9.552], [7.482, 1.849, 7.858], [1.225, 3.667, 6.609], [3.664, 4.86, 6.417], [6.088, 9.109, 4.392], [2.204, 4.454, 8.997], [1.979, 1.197, 7.322], [10.083, 5.956, 9.275], [8.978, 6.662, 3.722], [10.266, 3.553, 8.482], [1.897, 7.157, 8.469], [1.572, 10.056, 9.288], [9.445, 5.838, 6.543], [1.183, 9.395, 5.947], [6.189, 4.799, 1.311], [0.672, 7.387, 0.947], [5.186, 7.422, 0.714], [4.912, 5.761, 9.44], [2.886, 8.013, 2.187], [3.862, 2.173, 5.955], [4.898, 0.016, 1.759], [3.637, 9.886, 6.762], [2.159, 2.106, 3.792], [7.345, 9.631, 2.044], [10.138, 0.922, 8.941]], "Ti": [[5.953, 3.066, 1.92], [6.513, 2.033, 9.611]], "Y": [[8.291, 4.142, 7.639], [5.979, 9.477, 0.231], [9.726, 4.072, 10.583], [3.318, 3.888, 4.454], [9.722, 7.784, 10.384], [3.272, 3.646, 0.046]], "Zr": [[2.389, 7.883, 6.528], [10.577, 5.788, 4.636], [0.555, 2.908, 2.632], [10.241, 10.228, 4.961], [0.868, 0.748, 10.493], [0.741, 5.389, 7.929], [7.819, 5.36, 2.689], [2.892, 3.079, 7.649], [4.528, 7.387, 3.089], [3.301, 10.728, 8.669], [10.636, 1.931, 7.129], [5.284, 5.5, 7.388], [3.542, 7.215, 9.812], [5.395, 8.7, 6.328], [8.286, 7.486, 7.187], [8.938, 0.321, 1.871]]}}, "run_times": ["melt and quench on the learned potential PET-MAD-S 1.6 (with VASP's single points, to correct its pressure), 6 runs (99 to 101 atoms): 4,647 to 5,883 s each on 4 vCPUs (AMD EPYC, Intel Xeon).", "r²SCAN+rVV10 relaxation in VASP, 6 runs (99 to 101 atoms): 387 to 1,672 s each on 16 vCPUs (AMD EPYC).", "r²SCAN response to a field in VASP, 4 runs (99 to 101 atoms): 1,125 to 1,532 s each on 16 vCPUs (AMD EPYC, Intel Xeon).", "r²SCAN+rVV10 force constants in VASP, 4 runs (99 to 101 atoms): 576 to 1,361 s each on 16 vCPUs (AMD EPYC, Intel Xeon).", "r²SCAN+rVV10 elastic constants in VASP, 6 runs (99 to 101 atoms): 805 to 1,313 s each on 16 vCPUs (AMD EPYC, Intel Xeon).", "HSE06 levels in VASP, 4 runs (99 to 101 atoms): 236 to 423 s each on 16 vCPUs (AMD EPYC, Intel Xeon).", "r²SCAN optical spectrum in VASP, 4 runs (99 to 101 atoms): 1,085 to 1,341 s each on 16 vCPUs (AMD EPYC)."]}